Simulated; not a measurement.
{"material": "amorphous Si₀.₉Al₀.₁O₁.₉₅ on InGaAs₂", "family": "amorphous insulators on silicon, germanium and other cubic channels", "design": {"channel": "InGaAs2", "host": "Si", "guest": "Al", "share": 0.1, "nitrogen": 0}, "what": "one periodic stack of amorphous Si₀.₉Al₀.₁O₁.₉₅ and InGaAs₂(001), with two interfaces", "formula": "Al6Ga24In24As40O119Si49", "method": "A stack is periodic, with two abrupt interfaces on InGaAs₂(001), and has no native oxide, interlayer, hydrogen or fixed charge. Both of the channel's faces end in Ga and In. The insulator has just enough extra anions to take the electrons of the faces' cut bonds. The channel is an unstrained, ordered cell of eight atoms, and not a random alloy. The insulator was melted and quenched between the faces by the learned potential PET-MAD, with every mass set to 25 u, under restraints that keep the channel whole, its back bonds free of anions, the anions apart and the film unpolarised. Then r²SCAN relaxed it for up to about eight steps at one k-point, with the channel's inner planes held, and lined up the two sides by the potentials at their atoms. The insulator's edges are medians over 6 cells of the glass alone, which PET-MAD quenched and r²SCAN relaxed. They are from PBE0 with 1/ε∞ of exact exchange, in one snapshot of PET-MAD's zero-point and 300 K vibrations. The channel's edges are HSE06's at r²SCAN's lattice, with the valence edge raised as spin–orbit coupling raises r²SCAN's. The code is our DFT code, but for the channel's lattice and spin–orbit shift and the glass's ε∞, which are VASP's.", "check_against_measurements": {"summary": "This method failed its check, against internal photoemission from one group on 12 channels and photoemission from seven groups on silicon. Between channels, a change in the insulator's conduction edge over the channel's valence edge was 0.68 eV off (root mean square), where 0.5 was allowed and predicting no change gives 0.70. A change of insulator was 0.69 eV off for electrons, against 0.64, and 0.87 for holes, against 0.92. Without silica, both were about twice as far off as predicting no change. Against internal photoemission, the conduction edges of insulators other than silica lay 0.5 eV too low on silicon, on average, and 0.5 eV too high on germanium. Barriers for holes were 0.7 eV too high on average, and Al₂O₃'s and HfO₂'s on silicon 0.9 to 2.3 eV too high. Nine of the alloy channels weren't compared, SiGe among them. The channel's gap, which the barrier for electrons subtracts, is unchecked, as are the density, the permittivity and the bonds.", "properties": {}}, "caveats": ["The potential feels no long-range field, and it sets where the ions near the interface end up, and so the interface's dipole. Melting eight pairs again in r²SCAN moved their mean barriers by up to 0.7 eV, and the standard errors leave that out.", "A stack has a gap if r²SCAN gives it over 0.3 eV at its one k-point. The others are averaged in, and the mean is unsound if they are the majority.", "By our own rule, a cell is partly crystallised if its cations' strongest Bragg peak is over half a perfect crystal's. Glassy ones have 0.15 to 0.4 of it, and some lie between.", "The hybrid's gaps of these glasses can miss those of real films by about 2 eV either way. Silica's is 9.9 eV against a measured 8.9 (Afanas'ev and Stesmans, 2000)."], "this_stack": {"electron_barrier_ev": 5.702, "hole_barrier_ev": 3.094, "r2scan_gap_at_one_k_point_ev": 1.178}, "mean_of_all_stacks": {"electron_barrier_ev": 4.915, "hole_barrier_ev": 3.881, "percent_with_a_gap": 90.0}, "partly_crystallised": false, "strongest_bragg_peak_of_the_cations": 0.161, "mean_atom_of_the_channel_faces": {"bonds_to_insulator_anions": 1.938, "bonds_to_insulator_cations": 0.0, "bonds_along_the_face": 0.0, "share_with_under_four_bonds": 0.188}, "largest_force_left_ev_angstrom": 0.069, "quench_ps": 13.8, "structure_from_learned_potential": {"lattice_angstrom": [[11.782, 0.0, 0.0], [0.0, 11.782, 0.0], [0.0, 0.0, 35.187]], "sites_fractional": [["Ga", 0.997, 0.0141, 0.424], ["In", 0.2357, 0.2215, 0.4272], ["Ga", 0.0265, 0.4992, 0.4189], ["In", 0.2239, 0.7225, 0.416], ["Ga", 0.5366, 0.0212, 0.3992], ["In", 0.7656, 0.2629, 0.4248], ["Ga", 0.499, 0.5231, 0.4184], ["In", 0.7843, 0.7855, 0.4138], ["As", 0.126, 0.3588, 0.3787], ["As", 0.3854, 0.1372, 0.3753], ["As", 0.1093, 0.8811, 0.3797], ["As", 0.389, 0.6389, 0.3754], ["As", 0.621, 0.3872, 0.3839], ["As", 0.9005, 0.1458, 0.3783], ["As", 0.6373, 0.8723, 0.3672], ["As", 0.9017, 0.6283, 0.3773], ["Ga", 0.0102, 0.2551, 0.3334], ["In", 0.2502, 0.001, 0.3361], ["Ga", 0.0033, 0.7542, 0.3343], ["In", 0.2533, 0.4984, 0.3371], ["Ga", 0.5017, 0.2578, 0.3347], ["In", 0.7692, 0.0175, 0.3335], ["Ga", 0.5053, 0.7522, 0.3319], ["In", 0.7576, 0.5102, 0.3369], ["As", 0.1151, 0.125, 0.293], ["As", 0.385, 0.375, 0.293], ["As", 0.1151, 0.625, 0.293], ["As", 0.385, 0.875, 0.293], ["As", 0.6151, 0.125, 0.293], ["As", 0.885, 0.375, 0.293], ["As", 0.6151, 0.625, 0.293], ["As", 0.885, 0.875, 0.293], ["Ga", 0.0, 0.0, 0.2511], ["In", 0.25, 0.25, 0.2511], ["Ga", 0.0, 0.5, 0.2511], ["In", 0.25, 0.75, 0.2511], ["Ga", 0.5, 0.0, 0.2511], ["In", 0.75, 0.25, 0.2511], ["Ga", 0.5, 0.5, 0.2511], ["In", 0.75, 0.75, 0.2511], ["As", 0.1151, 0.375, 0.2093], ["As", 0.385, 0.125, 0.2093], ["As", 0.1151, 0.875, 0.2093], ["As", 0.385, 0.625, 0.2093], ["As", 0.6151, 0.375, 0.2093], ["As", 0.885, 0.125, 0.2093], ["As", 0.6151, 0.875, 0.2093], ["As", 0.885, 0.625, 0.2093], ["Ga", 0.0, 0.25, 0.1674], ["In", 0.25, 0.0, 0.1674], ["Ga", 0.0, 0.75, 0.1674], ["In", 0.25, 0.5, 0.1674], ["Ga", 0.5, 0.25, 0.1674], ["In", 0.75, 0.0, 0.1674], ["Ga", 0.5, 0.75, 0.1674], ["In", 0.75, 0.5, 0.1674], ["As", 0.1151, 0.125, 0.1256], ["As", 0.385, 0.375, 0.1256], ["As", 0.1151, 0.625, 0.1256], ["As", 0.385, 0.875, 0.1256], ["As", 0.6151, 0.125, 0.1256], ["As", 0.885, 0.375, 0.1256], ["As", 0.6151, 0.625, 0.1256], ["As", 0.885, 0.875, 0.1256], ["Ga", 0.9933, 0.005, 0.0854], ["In", 0.2468, 0.2579, 0.0859], ["Ga", 0.9983, 0.5026, 0.0872], ["In", 0.2417, 0.7563, 0.0823], ["Ga", 0.4994, 0.0056, 0.0866], ["In", 0.742, 0.2557, 0.0837], ["Ga", 0.4886, 0.5098, 0.0828], ["In", 0.7459, 0.7542, 0.0834], ["As", 0.1268, 0.401, 0.047], ["As", 0.3761, 0.1226, 0.046], ["As", 0.0945, 0.8778, 0.041], ["As", 0.3702, 0.6315, 0.0382], ["As", 0.6088, 0.3851, 0.0391], ["As", 0.8852, 0.1379, 0.0444], ["As", 0.6274, 0.9066, 0.0453], ["As", 0.8713, 0.6059, 0.0457], ["Ga", 0.0213, 0.2631, 0.011], ["In", 0.2095, 0.0373, 0.0065], ["Ga", 0.9656, 0.741, 0.0053], ["In", 0.2054, 0.536, 0.9923], ["Ga", 0.4644, 0.2691, 0.0104], ["In", 0.7955, 0.9893, 0.9984], ["Ga", 0.4944, 0.7824, 0.0142], ["In", 0.742, 0.5008, 0.9931], ["O", 0.2865, 0.0196, 0.9437], ["O", 0.0403, 0.3248, 0.6134], ["O", 0.1551, 0.5707, 0.429], ["O", 0.1404, 0.1165, 0.6131], ["O", 0.966, 0.5084, 0.9146], ["O", 0.9624, 0.2878, 0.9106], ["O", 0.5912, 0.9841, 0.8927], ["O", 0.5293, 0.0306, 0.8236], ["O", 0.7853, 0.3977, 0.9406], ["O", 0.9244, 0.4144, 0.7453], ["Si", 0.5351, 0.3164, 0.5432], ["O", 0.0928, 0.9056, 0.509], ["O", 0.7984, 0.5922, 0.7696], ["O", 0.6787, 0.764, 0.6344], ["O", 0.3343, 0.2362, 0.4728], ["O", 0.0575, 0.9146, 0.5929], ["O", 0.7776, 0.6797, 0.4579], ["O", 0.2968, 0.2437, 0.7446], ["O", 0.4766, 0.4344, 0.531], ["O", 0.9637, 0.7477, 0.655], ["Si", 0.9301, 0.3938, 0.9377], ["Si", 0.6691, 0.5892, 0.7523], ["O", 0.124, 0.0786, 0.8035], ["Si", 0.459, 0.9442, 0.7957], ["O", 0.3945, 0.4564, 0.7727], ["O", 0.8151, 0.5864, 0.6527], ["Al", 0.2556, 0.2339, 0.6989], ["Si", 0.8932, 0.8953, 0.7738], ["O", 0.3815, 0.3514, 0.8939], ["Al", 0.01, 0.0798, 0.7719], ["O", 0.445, 0.5939, 0.8331], ["Si", 0.8802, 0.6827, 0.4881], ["Si", 0.7194, 0.7382, 0.9653], ["Si", 0.336, 0.4158, 0.6446], ["O", 0.4825, 0.5501, 0.4669], ["Si", 0.7426, 0.0386, 0.4567], ["Si", 0.2215, 0.0161, 0.645], ["O", 0.6506, 0.3632, 0.6591], ["O", 0.8973, 0.0092, 0.8053], ["O", 0.3652, 0.7185, 0.6164], ["Si", 0.4466, 0.7243, 0.8455], ["O", 0.458, 0.649, 0.5355], ["O", 0.4427, 0.8574, 0.5671], ["Si", 0.5685, 0.8553, 0.9051], ["Si", 0.2136, 0.1005, 0.9108], ["O", 0.883, 0.3328, 0.5211], ["Si", 0.5971, 0.078, 0.8589], ["O", 0.0177, 0.5067, 0.6584], ["O", 0.4601, 0.4432, 0.6304], ["Al", 0.6384, 0.8571, 0.7377], ["O", 0.6664, 0.0959, 0.4219], ["O", 0.5041, 0.891, 0.6387], ["Si", 0.4836, 0.491, 0.8047], ["O", 0.8927, 0.5584, 0.5067], ["O", 0.9488, 0.4116, 0.8484], ["O", 0.4884, 0.8288, 0.4968], ["O", 0.9504, 0.7918, 0.7976], ["O", 0.9411, 0.6223, 0.7144], ["O", 0.8103, 0.9116, 0.5707], ["O", 0.7499, 0.2871, 0.7242], ["Si", 0.9084, 0.293, 0.8675], ["O", 0.9611, 0.4102, 0.4563], ["Si", 0.1962, 0.7684, 0.8574], ["Si", 0.4256, 0.5411, 0.5091], ["O", 0.9116, 0.08, 0.6053], ["O", 0.2509, 0.0805, 0.517], ["O", 0.5441, 0.1973, 0.8744], ["O", 0.1272, 0.6829, 0.5257], ["O", 0.0757, 0.6743, 0.9709], ["Si", 0.7336, 0.6446, 0.6215], ["Si", 0.8863, 0.2952, 0.7263], ["O", 0.5899, 0.3325, 0.5857], ["O", 0.8079, 0.6813, 0.5844], ["O", 0.0143, 0.8644, 0.9391], ["Si", 0.9551, 0.4356, 0.5028], ["O", 0.9636, 0.3824, 0.9811], ["O", 0.7311, 0.0872, 0.8494], ["O", 0.1232, 0.724, 0.8943], ["O", 0.6615, 0.9062, 0.692], ["O", 0.1501, 0.7133, 0.6204], ["O", 0.949, 0.6404, 0.8508], ["O", 0.9844, 0.9545, 0.7464], ["Al", 0.0698, 0.8269, 0.6338], ["O", 0.2332, 0.559, 0.5742], ["Si", 0.343, 0.8927, 0.9523], ["O", 0.4688, 0.9386, 0.4355], ["Si", 0.7859, 0.0336, 0.5901], ["O", 0.0839, 0.0607, 0.9155], ["O", 0.6738, 0.8262, 0.9335], ["Si", 0.5027, 0.3294, 0.8743], ["Si", 0.9688, 0.9877, 0.9218], ["O", 0.1315, 0.9337, 0.6632], ["O", 0.3367, 0.3614, 0.6871], ["O", 0.7716, 0.3044, 0.8741], ["O", 0.8525, 0.7754, 0.5197], ["O", 0.5062, 0.3807, 0.8325], ["O", 0.7936, 0.1555, 0.476], ["Si", 0.1225, 0.0389, 0.507], ["Si", 0.0142, 0.6799, 0.8117], ["O", 0.0822, 0.4595, 0.5221], ["O", 0.3286, 0.9905, 0.801], ["O", 0.3059, 0.9483, 0.6173], ["O", 0.9347, 0.1776, 0.8462], ["Si", 0.4038, 0.8508, 0.6112], ["O", 0.6568, 0.9604, 0.4803], ["O", 0.131, 0.2867, 0.6713], ["O", 0.4468, 0.859, 0.9264], ["Si", 0.0141, 0.3716, 0.6571], ["Si", 0.1797, 0.5563, 0.5316], ["Si", 0.0299, 0.0434, 0.586], ["Si", 0.8633, 0.0584, 0.8465], ["Si", 0.2538, 0.6344, 0.6129], ["O", 0.2319, 0.2276, 0.9252], ["O", 0.0907, 0.0825, 0.4623], ["O", 0.0467, 0.0902, 0.5426], ["Si", 0.2202, 0.017, 0.8278], ["O", 0.2748, 0.3161, 0.6169], ["Si", 0.6496, 0.3674, 0.7061], ["Si", 0.7226, 0.4119, 0.8976], ["O", 0.3269, 0.7448, 0.8677], ["O", 0.9532, 0.1963, 0.7483], ["O", 0.6382, 0.2859, 0.5151], ["O", 0.6416, 0.7763, 0.5482], ["O", 0.015, 0.5784, 0.7819], ["O", 0.6724, 0.5, 0.7168], ["Al", 0.7733, 0.2299, 0.5234], ["O", 0.3876, 0.8896, 0.9956], ["O", 0.5217, 0.9353, 0.7563], ["O", 0.2393, 0.4476, 0.9446], ["Si", 0.5925, 0.4196, 0.6218], ["Si", 0.9384, 0.6222, 0.6688], ["O", 0.7535, 0.128, 0.5588], ["Si", 0.1114, 0.7666, 0.937], ["O", 0.6987, 0.9988, 0.6242], ["O", 0.1468, 0.6979, 0.8222], ["O", 0.7771, 0.6215, 0.9531], ["O", 0.6197, 0.7092, 0.7409], ["O", 0.2889, 0.5313, 0.5044], ["O", 0.7655, 0.8778, 0.7634], ["Si", 0.1552, 0.2553, 0.6245], ["O", 0.1197, 0.1697, 0.9896], ["O", 0.6456, 0.5428, 0.6108], ["Si", 0.509, 0.775, 0.5381], ["O", 0.8493, 0.9576, 0.4411], ["O", 0.2259, 0.7907, 0.4678], ["O", 0.2366, 0.8072, 0.95], ["O", 0.5893, 0.4024, 0.9023], ["O", 0.2737, 0.1149, 0.6704], ["Si", 0.7759, 0.7868, 0.5569], ["Si", 0.9162, 0.5488, 0.7517], ["O", 0.1727, 0.9005, 0.8486], ["Si", 0.368, 0.1519, 0.5075], ["O", 0.5346, 0.3234, 0.7243], ["O", 0.4557, 0.8144, 0.8121], ["O", 0.428, 0.2248, 0.5414], ["O", 0.7744, 0.5243, 0.878], ["O", 0.8796, 0.0396, 0.9513], ["Si", 0.3121, 0.3368, 0.9334], ["Al", 0.3978, 0.3504, 0.7385], ["O", 0.4643, 0.0584, 0.4978], ["O", 0.6031, 0.5288, 0.7875], ["O", 0.919, 0.3085, 0.6809], ["O", 0.9072, 0.9766, 0.8805], ["O", 0.2665, 0.5329, 0.6446], ["Si", 0.9123, 0.5278, 0.8715], ["O", 0.5525, 0.7554, 0.8744], ["O", 0.2579, 0.0864, 0.8676], ["Si", 0.516, 0.9478, 0.478], ["O", 0.4037, 0.3098, 0.967], ["Si", 0.6399, 0.8915, 0.6481], ["Si", 0.1137, 0.7776, 0.4928], ["O", 0.8241, 0.8101, 0.988], ["O", 0.9986, 0.7348, 0.469], ["O", 0.6111, 0.7002, 0.9912]]}, "structure_after_r2scan": {"lattice_angstrom": [[11.782, 0.0, 0.0], [0.0, 11.782, 0.0], [0.0, 0.0, 35.187]], "sites_fractional": [["Ga", 0.9852, 0.9955, 0.4254], ["In", 0.255, 0.2339, 0.4235], ["Ga", 0.0123, 0.4909, 0.4158], ["In", 0.217, 0.7042, 0.4161], ["Ga", 0.5272, 0.0191, 0.3996], ["In", 0.7987, 0.2702, 0.4294], ["Ga", 0.5027, 0.5041, 0.4139], ["In", 0.7721, 0.7795, 0.4142], ["As", 0.1241, 0.3568, 0.3774], ["As", 0.3857, 0.1378, 0.3716], ["As", 0.1061, 0.8699, 0.3805], ["As", 0.3886, 0.6317, 0.3758], ["As", 0.6324, 0.3709, 0.3837], ["As", 0.9014, 0.1371, 0.3789], ["As", 0.6269, 0.8674, 0.3679], ["As", 0.8943, 0.6274, 0.3763], ["Ga", 0.0069, 0.2496, 0.3334], ["In", 0.2441, 0.9953, 0.3371], ["Ga", 0.0017, 0.7521, 0.3342], ["In", 0.2516, 0.4971, 0.3363], ["Ga", 0.5075, 0.2589, 0.334], ["In", 0.7633, 0.0126, 0.3355], ["Ga", 0.5007, 0.7484, 0.3318], ["In", 0.7526, 0.5046, 0.3369], ["As", 0.1151, 0.125, 0.293], ["As", 0.385, 0.375, 0.293], ["As", 0.1151, 0.625, 0.293], ["As", 0.385, 0.875, 0.293], ["As", 0.6151, 0.125, 0.293], ["As", 0.885, 0.375, 0.293], ["As", 0.6151, 0.625, 0.293], ["As", 0.885, 0.875, 0.293], ["Ga", 0.0, 0.0, 0.2511], ["In", 0.25, 0.25, 0.2511], ["Ga", 0.0, 0.5, 0.2511], ["In", 0.25, 0.75, 0.2511], ["Ga", 0.5, 0.0, 0.2511], ["In", 0.75, 0.25, 0.2511], ["Ga", 0.5, 0.5, 0.2511], ["In", 0.75, 0.75, 0.2511], ["As", 0.1151, 0.375, 0.2093], ["As", 0.385, 0.125, 0.2093], ["As", 0.1151, 0.875, 0.2093], ["As", 0.385, 0.625, 0.2093], ["As", 0.6151, 0.375, 0.2093], ["As", 0.885, 0.125, 0.2093], ["As", 0.6151, 0.875, 0.2093], ["As", 0.885, 0.625, 0.2093], ["Ga", 0.0, 0.25, 0.1674], ["In", 0.25, 0.0, 0.1674], ["Ga", 0.0, 0.75, 0.1674], ["In", 0.25, 0.5, 0.1674], ["Ga", 0.5, 0.25, 0.1674], ["In", 0.75, 0.0, 0.1674], ["Ga", 0.5, 0.75, 0.1674], ["In", 0.75, 0.5, 0.1674], ["As", 0.1151, 0.125, 0.1256], ["As", 0.385, 0.375, 0.1256], ["As", 0.1151, 0.625, 0.1256], ["As", 0.385, 0.875, 0.1256], ["As", 0.6151, 0.125, 0.1256], ["As", 0.885, 0.375, 0.1256], ["As", 0.6151, 0.625, 0.1256], ["As", 0.885, 0.875, 0.1256], ["Ga", 0.9957, 0.0008, 0.0841], ["In", 0.2484, 0.2556, 0.0845], ["Ga", 0.9994, 0.5019, 0.0863], ["In", 0.2424, 0.7529, 0.0809], ["Ga", 0.5007, 0.004, 0.086], ["In", 0.7433, 0.2534, 0.0831], ["Ga", 0.4902, 0.5072, 0.0817], ["In", 0.746, 0.7531, 0.0828], ["As", 0.1214, 0.3936, 0.0452], ["As", 0.3755, 0.1163, 0.0448], ["As", 0.0913, 0.8694, 0.0386], ["As", 0.3679, 0.6229, 0.0366], ["As", 0.6091, 0.3794, 0.0375], ["As", 0.8811, 0.1267, 0.0436], ["As", 0.6232, 0.9002, 0.0435], ["As", 0.8694, 0.6019, 0.0451], ["Ga", 0.0177, 0.2484, 0.0106], ["In", 0.2144, 0.0236, 0.004], ["Ga", 0.9608, 0.7304, 0.0013], ["In", 0.2042, 0.5196, 0.9892], ["Ga", 0.4636, 0.2617, 0.0084], ["In", 0.793, 0.9759, 0.9968], ["Ga", 0.4898, 0.7753, 0.0116], ["In", 0.7579, 0.4788, 0.9922], ["O", 0.2879, 0.9926, 0.9364], ["O", 0.0131, 0.2816, 0.6116], ["O", 0.138, 0.5581, 0.4313], ["O", 0.1148, 0.0771, 0.6119], ["O", 0.9544, 0.4775, 0.9133], ["O", 0.9482, 0.2558, 0.9102], ["O", 0.5577, 0.9495, 0.8874], ["O", 0.5244, 0.0049, 0.8168], ["O", 0.77, 0.3712, 0.9378], ["O", 0.9016, 0.3763, 0.7457], ["Si", 0.5203, 0.2909, 0.542], ["O", 0.0948, 0.8764, 0.5147], ["O", 0.7793, 0.5583, 0.767], ["O", 0.6584, 0.7366, 0.631], ["O", 0.3317, 0.2067, 0.4722], ["O", 0.0247, 0.8785, 0.5927], ["O", 0.7694, 0.6665, 0.4563], ["O", 0.2755, 0.21, 0.741], ["O", 0.467, 0.412, 0.5302], ["O", 0.9563, 0.7063, 0.6545], ["Si", 0.9146, 0.3641, 0.936], ["Si", 0.6508, 0.5575, 0.7491], ["O", 0.1106, 0.0496, 0.7987], ["Si", 0.4479, 0.9156, 0.7919], ["O", 0.3701, 0.4269, 0.7691], ["O", 0.794, 0.5586, 0.6521], ["Al", 0.2362, 0.1986, 0.6952], ["Si", 0.8742, 0.8621, 0.7722], ["O", 0.3702, 0.3238, 0.8907], ["Al", 0.9913, 0.0461, 0.7696], ["O", 0.422, 0.5658, 0.8287], ["Si", 0.8725, 0.6681, 0.4864], ["Si", 0.7149, 0.7219, 0.9616], ["Si", 0.3117, 0.3813, 0.6404], ["O", 0.4699, 0.5042, 0.4621], ["Si", 0.7272, 0.0319, 0.4534], ["Si", 0.2061, 0.9786, 0.6407], ["O", 0.6281, 0.33, 0.6573], ["O", 0.8822, 0.9745, 0.8046], ["O", 0.3436, 0.6865, 0.61], ["Si", 0.4321, 0.6951, 0.8421], ["O", 0.4328, 0.6253, 0.5259], ["O", 0.4317, 0.8247, 0.5621], ["Si", 0.5576, 0.8201, 0.9018], ["Si", 0.2104, 0.0761, 0.9063], ["O", 0.8605, 0.3146, 0.517], ["Si", 0.5819, 0.046, 0.8552], ["O", 0.9949, 0.4665, 0.6547], ["O", 0.4366, 0.402, 0.6256], ["Al", 0.6219, 0.8259, 0.7343], ["O", 0.6588, 0.0905, 0.4181], ["O", 0.4793, 0.8553, 0.6356], ["Si", 0.4607, 0.4617, 0.8007], ["O", 0.887, 0.5398, 0.5017], ["O", 0.9401, 0.378, 0.8475], ["O", 0.4858, 0.8059, 0.4906], ["O", 0.929, 0.7566, 0.7956], ["O", 0.9274, 0.5784, 0.7128], ["O", 0.7772, 0.8821, 0.569], ["O", 0.7251, 0.2534, 0.723], ["Si", 0.8972, 0.26, 0.8665], ["O", 0.934, 0.3883, 0.4509], ["Si", 0.182, 0.7457, 0.854], ["Si", 0.4114, 0.5071, 0.5041], ["O", 0.883, 0.0457, 0.6061], ["O", 0.2242, 0.0719, 0.5193], ["O", 0.5303, 0.1672, 0.8697], ["O", 0.1202, 0.6473, 0.52], ["O", 0.0709, 0.6537, 0.9689], ["Si", 0.7128, 0.615, 0.6205], ["Si", 0.8617, 0.2597, 0.7254], ["O", 0.5818, 0.3057, 0.5834], ["O", 0.7878, 0.6485, 0.5831], ["O", 0.012, 0.8442, 0.9398], ["Si", 0.938, 0.4133, 0.4994], ["O", 0.9401, 0.3595, 0.9806], ["O", 0.7191, 0.0484, 0.8511], ["O", 0.1124, 0.705, 0.8921], ["O", 0.6414, 0.8766, 0.6886], ["O", 0.1279, 0.6765, 0.6098], ["O", 0.9408, 0.6087, 0.8499], ["O", 0.9659, 0.9203, 0.7448], ["Al", 0.0551, 0.786, 0.6306], ["O", 0.223, 0.5194, 0.5679], ["Si", 0.3391, 0.8685, 0.9496], ["O", 0.4476, 0.9446, 0.4352], ["Si", 0.7585, 0.0051, 0.5885], ["O", 0.0814, 0.0365, 0.9133], ["O", 0.6742, 0.7989, 0.9257], ["Si", 0.4889, 0.2997, 0.8697], ["Si", 0.9663, 0.9654, 0.9207], ["O", 0.1258, 0.888, 0.6596], ["O", 0.3113, 0.3295, 0.6833], ["O", 0.7603, 0.2721, 0.8721], ["O", 0.8439, 0.7498, 0.5208], ["O", 0.4868, 0.3508, 0.8278], ["O", 0.7861, 0.1414, 0.4745], ["Si", 0.102, 0.0126, 0.5099], ["Si", 0.9988, 0.6484, 0.8097], ["O", 0.0685, 0.4258, 0.5154], ["O", 0.3179, 0.9615, 0.7981], ["O", 0.2878, 0.9184, 0.61], ["O", 0.9223, 0.1439, 0.8452], ["Si", 0.3847, 0.8181, 0.6054], ["O", 0.6383, 0.9582, 0.4775], ["O", 0.1069, 0.2483, 0.6693], ["O", 0.4481, 0.8158, 0.9299], ["Si", 0.9897, 0.3315, 0.6551], ["Si", 0.1691, 0.5201, 0.5256], ["Si", 0.0004, 0.0077, 0.5867], ["Si", 0.8518, 0.0242, 0.8462], ["Si", 0.2349, 0.5992, 0.6063], ["O", 0.2293, 0.1998, 0.9239], ["O", 0.0613, 0.0493, 0.4667], ["O", 0.0172, 0.0578, 0.5439], ["Si", 0.2081, 0.9923, 0.8236], ["O", 0.2468, 0.2809, 0.6137], ["Si", 0.6264, 0.3343, 0.7042], ["Si", 0.7101, 0.3815, 0.8943], ["O", 0.3131, 0.7228, 0.8639], ["O", 0.9283, 0.1591, 0.7464], ["O", 0.6191, 0.2564, 0.5126], ["O", 0.6267, 0.7324, 0.5423], ["O", 0.9965, 0.5436, 0.7811], ["O", 0.6521, 0.4666, 0.7142], ["Al", 0.7549, 0.2056, 0.5223], ["O", 0.3765, 0.8811, 0.9938], ["O", 0.503, 0.9024, 0.7513], ["O", 0.2321, 0.4216, 0.9431], ["Si", 0.5721, 0.3887, 0.6202], ["Si", 0.9212, 0.5831, 0.6673], ["O", 0.7362, 0.101, 0.5567], ["Si", 0.1073, 0.7452, 0.935], ["O", 0.6668, 0.9726, 0.6213], ["O", 0.131, 0.6741, 0.8192], ["O", 0.7745, 0.6031, 0.9525], ["O", 0.6057, 0.678, 0.7364], ["O", 0.2757, 0.489, 0.4979], ["O", 0.7464, 0.8481, 0.7612], ["Si", 0.1303, 0.2159, 0.6226], ["O", 0.1266, 0.1628, 0.9909], ["O", 0.6214, 0.5149, 0.6113], ["Si", 0.495, 0.7451, 0.5315], ["O", 0.832, 0.9453, 0.4386], ["O", 0.2172, 0.777, 0.4668], ["O", 0.2337, 0.7814, 0.948], ["O", 0.5767, 0.373, 0.8969], ["O", 0.2542, 0.0809, 0.6659], ["Si", 0.7564, 0.7543, 0.5556], ["Si", 0.8979, 0.5115, 0.7509], ["O", 0.1602, 0.8781, 0.8457], ["Si", 0.3484, 0.1275, 0.5097], ["O", 0.5094, 0.2926, 0.7215], ["O", 0.4495, 0.7876, 0.8098], ["O", 0.4101, 0.2042, 0.5421], ["O", 0.7644, 0.493, 0.8749], ["O", 0.8815, 0.0237, 0.9504], ["Si", 0.3064, 0.312, 0.9311], ["Al", 0.3728, 0.3196, 0.7354], ["O", 0.4366, 0.0238, 0.5041], ["O", 0.5798, 0.5012, 0.7837], ["O", 0.8941, 0.2739, 0.6799], ["O", 0.9023, 0.9459, 0.8802], ["O", 0.2461, 0.5008, 0.6391], ["Si", 0.9029, 0.4955, 0.8699], ["O", 0.5368, 0.7184, 0.8721], ["O", 0.246, 0.0672, 0.8622], ["Si", 0.4989, 0.9345, 0.4772], ["O", 0.4022, 0.2906, 0.9642], ["Si", 0.6148, 0.8622, 0.6452], ["Si", 0.1075, 0.7564, 0.4926], ["O", 0.818, 0.7972, 0.9842], ["O", 0.9886, 0.7271, 0.4682], ["O", 0.6045, 0.6963, 0.9876]]}, "definitions": "The barrier for holes is the channel's valence edge less the insulator's, and that for electrons is the insulator's conduction edge less the channel's. By our own rule, the glass's valence edge passes over one filled level for every 20 anions, which in oxides usually puts it 0.2 to 0.7 eV under the highest, and with nitrogen can put it further. Its conduction edge passes over up to as many empty levels that are spread over fewer than ten atoms.", "run_times": ["r²SCAN and HSE06 on the channel's crystal in our DFT code (8 atoms): 279 s on 16 vCPUs (AMD EPYC).", "melt, quench and vibrations of the glass with PET-MAD, 6 runs (118 atoms): 2,426 to 2,746 s each on 4 vCPUs (AMD EPYC).", "r²SCAN relaxation of the glass in our DFT code, 6 runs (118 atoms): 82 to 181 s each on 16 vCPUs (AMD EPYC, Intel Xeon).", "levels of the glass in our DFT code, once with HSE06 and twice with dielectric-dependent PBE0, 6 runs (118 atoms): 219 to 574 s each on 16 vCPUs (AMD EPYC, Intel Xeon).", "melt and quench of the insulator on the channel with PET-MAD, 10 runs (262 atoms): 736 to 3,142 s each on 16 vCPUs (AMD EPYC, Intel Xeon).", "r²SCAN relaxation of the stack in our DFT code, 10 runs (262 atoms): 263 to 1,569 s each on 16 vCPUs (AMD EPYC, Intel Xeon)."]}